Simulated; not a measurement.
{"formula": "Y2Bi", "space_group": "I4/mmm", "property": "electric field gradients and quadrupole couplings", "method": {"name": "r²SCAN+rVV10", "program": "dft", "known_error": "In our tests on 74 crystals, none a known magnet or with a U, 83 quadrupole couplings lay typically 10% from the measured ones, but small ones can be far off, and in four salts with nearly degenerate d orbitals Fe's Mössbauer splittings were mostly 1.6 to 3 times too large."}, "notes": ["The gradients are for atoms at rest. Vzz is the tensor's principal value of largest size. A coupling is the size of eQVzz/h, for the isotope's tabulated quadrupole moment Q (Stone, IAEA, INDC(NDS)-0833, 2021, and for Bi arXiv:2503.19488). A site's number counts its element's sites in the structure's order. The gradients are calculated with harder PAW data than usual, which can change the gradients at elements other than Bi by about a tenth.", "Spin–orbit coupling is left out, which can move the gradients at and beside Bi. In our tests it moved some heavy elements' by next to nothing, and Bi's in Bi₂Se₃ by over half.", "The gradients are those of the magnetic state, whose order, uneven filling of the orbitals or slight distortion can give a site a gradient or an asymmetry that the structure's symmetry forbids. Where it makes a site's atoms differ, the largest is given. An NQR line leaves out the hyperfine field of that order, which would split it.", "The remaining notes are on the crystal's structure and ground state.", "r²SCAN+rVV10 can give a metal moments that are too large, or that the real one lacks, and can choose the wrong order."], "caution": "Some of these results are doubtful; see the notes after them.", "values": {"sites": {"Y1": {"Vzz_1e21_V_per_m2": 3.7, "asymmetry": 0.15}, "Y2": {"Vzz_1e21_V_per_m2": -5.18, "asymmetry": 0.0}, "Bi": {"Vzz_1e21_V_per_m2": 1.9, "asymmetry": 0.0, "Vzz_axis": "along c (towards a neighbouring Y)", "isotope": "209Bi", "quadrupole_coupling_size_MHz": 19.4, "highest_NQR_line_MHz": 3.23}}}, "structure": {"cell": {"a": 4.519, "c": 17.237}, "sites": [["Y", "4c", 0, 0.5, 0], ["Y", "4e", 0, 0, 0.1778], ["Bi", "4e", 0, 0, 0.3617]], "relaxed_in": "r²SCAN+rVV10", "starting_structure": "a calculated one, made by putting other elements into a structure from the Materials Project or the Crystallography Open Database and relaxing it with the learned potential PET-OMat"}, "ground_state": {"method": "r²SCAN+rVV10", "program": "dft", "energy_above_hull_meV_per_atom": 28, "magnetic_order": "ferromagnetic"}, "notes_on_the_results": {"notes": ["By Löwdin's projections, Bi's p orbital along the axis of Vzz holds 1.29 electrons, and the two across it 1.30 each on average. These counts move charge from anions to cations, so they compare only between sites with like neighbours, and to about 0.03 electron. In our tests an imbalance of under 0.2 electron followed the gradient poorly.", "At Y1 and Y2, a coarser mesh of k-points may change the gradient by up to a quarter, or by 0.04 × 10²¹ V/m² where it is small.", "The remaining notes are on the crystal's structure and ground state.", "Another structure of this formula, one from OQMD in space group P4/nmm, lies 27 meV per atom below the crystal."]}, "run_times": {"this_property": ["r²SCAN+rVV10 single point with electric field gradients, 2 runs (6 atoms, spin-polarised, 800 eV cutoff): 73 s (1,125 k-points) and 2.6 min (2,352 k-points) on 16 vCPUs (AMD EPYC).", "r²SCAN+rVV10 single point (6 atoms, 512 k-points, spin-polarised): 93 s on 4 vCPUs (AMD EPYC).", "Together these used 67 vCPU-minutes."]}}